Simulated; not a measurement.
{"formula": "Cu3TaSe4", "space_group": "P-43m", "property": "band gap under pressure", "method": {"name": "r²SCAN, from cells of slightly less and more volume with the shape and atoms relaxed, at 0 K", "program": "dft", "known_error": "In our tests of r²SCAN on nine mostly stiff crystals without moments, the gap's dE/d ln V was on average 1.0 eV from the measured one and its dE/dP 7 meV per GPa, though a soft crystal's error per GPa can be many times that."}, "notes": ["The slopes leave out spin–orbit coupling, which can change them.", "The remaining notes are on the crystal's structure and ground state.", "r²SCAN puts Cu's and Ag's filled d levels too high, so such a compound's gap is typically 0.6 to 1.1 eV too narrow, and can close."], "caution": "Some of these results are doubtful; see the notes after them.", "structure": {"cell": {"a": 5.668}, "sites": [["Cu", "3c", 0, 0.5, 0.5], ["Ta", "1b", 0.5, 0.5, 0.5], ["Se", "4e", 0.2512, 0.2512, 0.2512]], "relaxed_in": "r²SCAN", "starting_structure": "a calculated one from the Materials Project"}, "values": {"gap_slope_with_pressure_meV_per_GPa": -16.3, "gap_slope_with_log_volume_eV": 0.61, "least_direct_gap_slope_with_log_volume_eV": 0.86, "hydrostatic_bulk_modulus_GPa": 37.6}, "ground_state": {"method": "r²SCAN", "program": "dft", "energy_above_hull_meV_per_atom": 0, "band_gap_eV": 1.78, "band_gap_with_spin_orbit_eV": 1.75, "magnetic_order": "none"}, "notes_on_the_results": {"notes": ["With 2% less and more volume (steps of 0.02 in ln V), and the shape and atoms relaxed, the pressure changes by +0.79 and −0.71 GPa, which is a bulk modulus of 37.6 GPa.", "The r²SCAN gap changes by −13 meV when squeezed and by +11 meV when stretched, so dE/d ln V is 0.61 eV and dE/dP is −16.3 meV per GPa.", "The least direct gap changes by −21 meV when squeezed and by +14 meV when stretched, so its dE/d ln V is 0.86 eV and its dE/dP is −23.0 meV per GPa.", "A slope of under 1 eV in the volume is within the method's error, so even its sign is unsure."]}, "run_times": {"this_property": ["r²SCAN relaxation in a fixed cell, 3 runs (8 atoms, 256 k-points, 3 steps): 34 to 65 s each on 4 vCPUs, summing to 2.2 min.", "r²SCAN single point with band energies, 3 runs (8 atoms, 54 k-points, bands at 26 k-points): 11 to 13 s each on 4 vCPUs (AMD EPYC), summing to 37 s.", "Together these used 11 vCPU-minutes."]}}